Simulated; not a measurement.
{"formula": "YNiSi3", "space_group": "Cmmm", "property": "sound speeds, the Debye temperature, and rough estimates of the thermal conductivity", "method": {"name": "Christoffel's equation for sound, starting from the crystal as relaxed in BLYP", "program": "dft", "run_in": "BLYP", "by_quantity": ["Debye temperature, longitudinal speed of sound, transverse speed of sound: BLYP, from the elastic constants"], "in_general": "The elastic constants, from strained cells in the ground state's own method, give the speeds and the Debye temperature. Cahill's model gives the conductivity of a glass, and Slack's formula a rough one for the crystal, with no scattering calculated and the anharmonicity guessed from Poisson's ratio. In our test on 51 measured crystals, with r²SCAN's elastic constants, Slack's was typically off by a factor of 2.6, either way. The ground state's own program gives the stresses. Our own scripts fit the elastic constants to them, and apply the published formulas."}, "caution": "Some of these results are doubtful; see the notes after them.", "values": {"longitudinal_sound_speed_of_a_polycrystal_in_km/s": 6.65, "shear_sound_speed_of_a_polycrystal_in_km/s": 3.98, "Debye_mean_of_the_sound_speeds_in_km/s": 4.39, "highest_sound_speed_in_any_direction_in_km/s": 7.56, "lowest_sound_speed_in_any_direction_in_km/s": 3.57, "acoustic_impedance_of_a_polycrystal_in_MRayl": 29.7, "Debye_temperature_from_the_elastic_constants_in_K": 506, "least_lattice_thermal_conductivity_at_300_K_by_Cahill's_model_in_W/(m_K)": 1.04, "lattice_thermal_conductivity_at_300_K_by_Slack's_formula_in_W/(m_K)": null}, "structure": {"cell": {"a": 4.01, "b": 21.196, "c": 4.055}, "sites": [["Y", "4i", 0, 0.1691, 0], ["Ni", "4j", 0, 0.391, 0.5], ["Si", "4i", 0, 0.4439, 0], ["Si", "4j", 0, 0.0561, 0.5], ["Si", "4j", 0, 0.2825, 0.5]], "relaxed_in": "BLYP", "starting_structure": "a calculated one from the Materials Project"}, "notes_on_the_results": {"notes": ["Sound, from the elastic constants by the DFT code's BLYP: in a polycrystal 6.65 km/s lengthwise and 3.98 in shear, from a bulk modulus of 103 GPa, a shear modulus of 70.8 GPa and a density of 4.47 g/cm³. Its acoustic impedance is 29.7 MRayl.", "The three waves' speeds in km/s are 6.51, 4.24 and 3.57 along a; 7.56, 4.24 and 3.87 along b; 6.32, 3.87 and 3.57 along c. Over all directions they range from 3.57 to 7.56.", "Debye temperature: 506 K, from a mean speed of 4.39 km/s, which is over the single crystal's directions and weights the slowest waves most.", "Cahill's model gives 1.04 W/(m K) at 300 K for the conductivity that its lattice would have as a glass, which is roughly the least that it could have.", "In BLYP it is a metal, whose electrons carry and scatter heat, so Slack's estimate is left out.", "A strain moves atoms by up to 0.15 Å, so a constant may depend on the strain's size."]}, "run_times": {"this_calculation": ["BLYP relaxation in a fixed cell for the elastic constants, 15 runs (10 atoms, 17×17×17 k-mesh): from 78 s (4 steps) to 9.0 min (11 steps) on 16 vCPUs, summing to 57 min.", "BLYP single point for the elastic constants (10 atoms, 17×17×17 k-mesh): 16 s on 16 vCPUs (AMD EPYC).", "Together these used 15 vCPU-hours."]}}